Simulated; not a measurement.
{"material": "amorphous Si₆₀Y₄₀ oxide", "nominal_atomic_percent": {"O": 64.29, "Si": 21.43, "Y": 14.29}, "how_its_cells_were_made": "The learned potential PET-MAD-S 1.6 cooled 6 melts of about 98 atoms (starting temperature 3900 to 4400 K) at 87 to 97 K/ps, with its pressure corrected to DFT's, to 45% of their starting temperature, and then to 300 K in a few ps. VASP, in r²SCAN+rVV10 without spin, then relaxed each glass's atoms and volume at 0 K. Springs kept the hot anions from pairing. So fast a quench leaves more disorder than a real glass has, and the composition may really crystallise or unmix.", "cell": "Number 2 of 6. One cell's values scatter about the glass's.", "atoms_in_the_cell": {"O": 63, "Si": 21, "Y": 14}, "structure": {"method": "A learned potential's quench, last relaxed in r²SCAN+rVV10 by our DFT code.", "cubic_cell_side_angstrom": 11.02, "positions_angstrom": {"O": [[6.5, 10.88, 7.6], [9.52, 5.35, 3.22], [2.81, 5.7, 3.81], [10.72, 0.4, 0.92], [5.63, 5.63, 3.62], [9.26, 8.06, 0.96], [5.2, 10.29, 2.48], [7.4, 6.5, 9.12], [0.21, 6.39, 5.22], [2.28, 10.26, 6.94], [2.19, 4.5, 6.04], [3.62, 9.39, 4.73], [9.02, 7.95, 4.26], [8.92, 0.77, 8.3], [7.95, 2.4, 5.88], [8.3, 10.11, 5.77], [3.93, 10.13, 0.12], [2.87, 1.22, 9.58], [2.48, 5.38, 0.51], [5.71, 1.02, 0.7], [3.25, 0.9, 1.77], [4.58, 9.03, 7.16], [7.27, 4.94, 1.78], [4.67, 6.17, 10.42], [5.41, 8.57, 9.65], [10.72, 2.52, 8.86], [3.7, 2.89, 7.58], [8.37, 9.12, 8.46], [0.41, 10.99, 8.84], [5.3, 1.65, 8.96], [0.14, 6.41, 0.46], [7.89, 4.38, 7.56], [6.19, 8.3, 3.81], [6.35, 8.06, 1.34], [1.92, 6.95, 9.54], [0.38, 8.53, 7.79], [7.45, 4.92, 5.09], [5.02, 4.29, 5.96], [0.19, 7.99, 2.7], [9.22, 4.64, 9.73], [6.03, 2.98, 3.18], [3.58, 5.58, 7.84], [0.77, 4.76, 9.41], [8.07, 10.93, 1.41], [8.02, 2.26, 0.24], [9.7, 6.36, 7.7], [4.67, 4.4, 1.46], [9.37, 1.7, 2.91], [2.45, 9.52, 9.34], [10.77, 3.42, 0.41], [9.83, 10.28, 3.18], [0.17, 9.17, 5.06], [5.94, 6.79, 6.15], [5.35, 0.74, 5.35], [2.5, 7.65, 6.22], [0.67, 4.13, 3.87], [10.81, 1.14, 6.54], [9.87, 4.2, 5.64], [3.87, 3.65, 10.12], [3.05, 3.0, 4.16], [1.04, 8.89, 0.5], [3.81, 8.05, 2.19], [7.26, 10.79, 10.07]], "Si": [[7.29, 0.87, 0.33], [2.21, 4.33, 4.34], [10.88, 7.92, 1.05], [9.55, 0.36, 1.98], [7.83, 10.64, 8.49], [10.55, 5.14, 4.45], [4.51, 0.07, 1.23], [8.58, 5.54, 8.53], [3.87, 2.38, 9.17], [4.0, 4.89, 0.1], [10.5, 1.13, 8.09], [5.91, 4.41, 2.49], [10.57, 3.73, 9.9], [1.3, 5.85, 10.51], [10.29, 8.83, 3.79], [1.33, 9.76, 8.19], [5.94, 5.49, 5.22], [8.35, 3.96, 6.04], [3.6, 4.35, 6.85], [3.21, 9.1, 6.25], [5.32, 8.62, 2.49]], "Y": [[5.29, 6.9, 8.28], [9.57, 8.36, 6.55], [9.08, 3.57, 1.7], [9.36, 0.8, 5.04], [2.21, 7.69, 3.96], [6.1, 9.7, 5.53], [7.49, 8.34, 10.49], [6.0, 2.0, 6.89], [4.42, 1.61, 3.6], [7.81, 6.9, 2.8], [1.61, 0.04, 0.04], [4.54, 10.47, 8.95], [1.17, 6.36, 7.4], [3.38, 7.99, 10.94]]}}, "density": {"method": "The volume that VASP's r²SCAN+rVV10 gave after the learned potential's quench.", "known_error": "It was 4% from the measured density (root mean square) in 45 oxide glasses and dense films.", "g_per_cm3": 3.53}, "thermal_conductivity": {"method": "Calculated by the harmonic theory of Allen and Feldman, in r²SCAN+rVV10 without spin, by our plane-wave PAW DFT code. That relaxed the cell's atoms again at its volume, to 0.003 eV/Å, and found its force constants by perturbation theory, at 500 eV and Γ. They were interpolated to 4×4×4 wavevectors, with the long-ranged forces of the Born charges. A mode's diffusivity sums its couplings to the others by the heat flux, and we gave that sum's delta function a Gaussian's standard deviation of 1.3 meV, which is four spacings of the lower half of the modes. The modes have Bose–Einstein statistics, and the structure is frozen at every temperature. Anharmonicity, the long free paths of sound waves, any electrons' heat and a film's interfaces are left out.", "known_error": "It usually reads low, and it failed its check on films. For about 55 bulk oxide glasses at room temperature, it gave a median 0.8 of the measured value, and 0.65 to 1.1 for eight in ten. About a quarter of those were measured as diffusivities, which we multiplied by our own heat capacities. For 19 oxide and nitride films the median was 0.8 too, but that range was 0.5 to 1.6, and it predicted the changes between one laboratory's films no better than assuming none. In–Zn and In–Ga–Zn oxides read 0.45 to 0.75, and no oxide of Hf or Zr could be checked. Other temperatures are nearly unchecked, and the cold values can be much lower still, as Si₃N₄'s was at 100 K.", "cautions": ["Some of these results are doubtful; see the notes after them."], "at_300_k_w_per_m_k": 0.737, "along_x_y_and_z_at_300_k_w_per_m_k": [0.76, 0.681, 0.769], "by_temperature_w_per_m_k": {"100 K": 0.398, "150 K": 0.532, "200 K": 0.624, "250 K": 0.689, "300 K": 0.737, "400 K": 0.801, "500 K": 0.841, "600 K": 0.867}, "notes_on_the_results": {"cautions": ["In this cell, some interpolated modes away from Γ are imaginary, and are left out."]}}, "dielectric_response": {"method": "Perturbation theory in r²SCAN+rVV10 by our DFT code, on a shifted 2×2×2 mesh, with the ions' part from the harmonic modes at Γ. One soft mode can dominate that part in a cell.", "known_error": "These weren't themselves checked against measurements. In 356 oxide cells both constants were a median 2% above those of a method in VASP, whose static constant erred by about 25% against measured oxides. That one was 1.6 to 1.8 times too high for five of nine films with much La or Zr, and only 0.4 to 0.6 of the four highest measured constants, those of Nb₂O₅, SrTa₂O₆, LaLuO₃ and a bismuth borate.", "electronic_dielectric_constant": 2.86, "static_dielectric_constant": 9.08, "mean_born_charges_e": {"O": -1.87, "Si": 3.21, "Y": 3.62}}, "run_times": ["r²SCAN+rVV10 relaxation, perturbation theory with a field and Allen–Feldman sums in our DFT code (98 atoms): 436 s on 16 vCPUs (AMD EPYC)."]}